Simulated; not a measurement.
{"material": "amorphous SiO₂/largely crystalline HfO₂ with an oxide layer of 50% La and 50% Zr, at 3.6×10¹⁴ cations/cm²", "family": "thinner and thicker dipole layers between amorphous silica and largely crystalline hafnia", "design": {"dopant": "La", "codopant": "Zr", "share": 50, "cations": 4}, "added_cations_1e14_per_cm2": {"La": 1.81, "Zr": 1.81}, "method": "Learned potentials made this structure. NEP89 quenched the two films, and PET-MAD relaxed them, and then, with every mass set to 25 u, melted the middle of the stack at 5000 K, held it at 3200 K for 4.5 ps, cooled it to 1400 K in 9 ps and then to 100 K, and relaxed it. r²SCAN at 500 eV (PAW, Γ point, dipole correction) then relaxed it for up to 12 steps, towards 0.12 eV/Å. Atoms tagged 0 stayed where the potentials put them, and those tagged 2 moved as one body. The undoped stacks' and crystalline oxides' values were calculated beforehand in the DFT code, with the same PAW files. A threshold shift is the vacuum step of a blank, which is the same stack with a layer of HfO₂, less this stack's. The blank's layer has as many cations as this one. What HSE06 adds to the blank is taken from a blank with eight. No cell was tested for whether bonds still join the silica to the hafnia.", "check_against_measurements": "At this dose the method failed its check. With La, Al and Y, mean shifts from the blank were 0.165 V off, where predicting no shift gives 0.166, though the three came out in the measured order. From the stack with no layer, which wasn't the check's zero, they were 0.05 V off. The measured values were interpolated or scaled from other doses, and the other elements and quantities are unchecked at this one. Measured with La alone, in other stacks: −55 mV for each 10¹⁴/cm² (Suarez-Segovia et al., IEEE Electron Device Letters), and −0.35 V from a cap of unknown dose (Sato et al., VLSI Symposium 2008). No measured shift was compared for Zr.", "limits": "There is no silicon channel, gate metal or fixed charge, and the layer was put at the interface by hand. The potentials have no explicit long-range electrostatics. PET-MAD's energies favour large dipoles more than r²SCAN's do, so it probably exaggerates differences between layers. The slab's free faces can set its gap. The melt's height is fixed by an assumed volume for each oxide, which the added thickness mostly repeats.", "note": "This is one small glass. Its step scatters from glass to glass by 0.6 to 1.2 V, depending on the layer, so only the mean of many is a prediction. A state's shares are as the DFT code divides it among the atoms, and another division would give other shares.", "zero_of_the_shifts": "The blank only adds HfO₂ to HfO₂, which should shift nothing, yet its vacuum step lies 0.21 ± 0.05 V from that of the stack with no layer, for an unknown cause. So the zero of these shifts is unsure by about that much, and those from the blank were mostly more negative than the measured ones.", "threshold_shift_of_all_cells_V": {"mean": -0.257, "standard_error": 0.071, "cells": 127, "mean_from_the_stack_with_no_layer": -0.046}, "r2SCAN": {"vacuum_step_hafnia_less_silica_eV": -1.054, "slab_gap_eV": 4.317, "highest_filled_state_shares": {"O": 0.95, "Si": 0.0, "Hf": 0.05, "La": 0.0, "Zr": 0.0}, "lowest_empty_state_shares": {"O": 0.39, "Si": 0.0, "Hf": 0.6, "La": 0.0, "Zr": 0.0}, "threshold_shift_V": -0.343, "largest_force_left_eV_per_angstrom": 0.102, "dopants": {"La": {"effective_coordination_number": 6.21, "oxygen_bond_angstrom": 2.492, "share_of_its_oxygens_on_Si": 0.46, "share_of_its_oxygens_on_Hf": 0.77}, "Zr": {"effective_coordination_number": 5.29, "oxygen_bond_angstrom": 2.103, "share_of_its_oxygens_on_Si": 0.5, "share_of_its_oxygens_on_Hf": 0.58}}, "Si_O_Si_bridges": 40, "oxygens_on_one_Si": 16, "O_O_bonds": 0}, "structure_from_the_learned_potentials": {"cell_angstrom": [10.5, 10.5, 28.0], "elements": "O Si Si Si O O O Si O O O Si Si O Si O Si Si Si O Si O O Si O O O Si Si O O O O O Si O O Si O O Si O O O O Si O O Si O O O O Si O Si O O O Si Si O O Si O O O O O O O O O O O O O O O Hf O O O Hf O O O Hf O O Hf O Hf O O O O Hf O O O Hf O O Hf O O Hf Hf Hf O O O Hf O Hf O O O O O Hf Hf Hf Hf O O O Hf Hf O O Hf O O O Hf Hf Hf O Hf O O O O La O Zr O O Zr O O La O", "tags": "00111100000110111001000110100110001110100111110011010100111110001101111012212111111212121221211121122221122121122121221212122111122212221121222111111111111", "positions_angstrom": [[3.377, 3.662, 5.929], [4.443, 4.417, 6.912], [6.835, 6.167, 9.1], [4.61, 10.127, 14.5], [7.579, 7.157, 12.915], [8.999, 3.424, 12.355], [4.053, 10.207, 8.377], [3.452, 9.07, 7.374], [10.32, 10.194, 5.742], [0.429, 7.787, 7.025], [9.6, 4.135, 7.24], [4.509, 9.351, 11.494], [4.625, 0.759, 9.501], [0.727, 4.237, 5.285], [0.985, 5.879, 16.241], [8.875, 0.454, 16.275], [0.844, 6.89, 11.374], [1.226, 7.245, 8.374], [0.24, 4.218, 8.359], [2.961, 3.071, 13.776], [5.361, 7.169, 6.857], [0.87, 9.965, 8.197], [9.397, 2.346, 5.251], [7.047, 7.846, 11.555], [0.911, 0.944, 10.122], [4.699, 8.564, 6.47], [7.565, 1.405, 11.606], [9.644, 3.925, 5.653], [10.428, 0.563, 8.872], [0.37, 7.829, 12.574], [9.073, 0.203, 9.704], [4.219, 6.012, 6.79], [7.773, 5.666, 7.884], [6.551, 6.678, 5.865], [2.206, 0.508, 10.99], [3.362, 1.398, 10.287], [10.23, 3.719, 9.835], [0.819, 9.331, 6.697], [8.204, 1.466, 14.184], [2.749, 7.837, 8.212], [1.814, 3.294, 6.131], [7.534, 6.905, 10.332], [2.909, 9.488, 11.044], [8.532, 6.766, 19.088], [0.42, 5.617, 14.757], [10.209, 4.041, 11.449], [6.019, 4.172, 6.52], [0.948, 5.666, 8.47], [8.578, 0.133, 11.277], [5.548, 2.09, 9.294], [9.992, 1.498, 7.619], [7.713, 9.28, 11.404], [1.41, 1.772, 5.721], [5.07, 3.63, 9.678], [2.364, 9.515, 6.246], [7.235, 5.285, 6.375], [2.281, 6.178, 11.65], [10.19, 5.658, 11.591], [0.744, 7.625, 9.91], [1.572, 2.362, 13.284], [7.751, 2.402, 12.874], [4.112, 3.984, 8.437], [5.928, 7.349, 8.385], [10.37, 1.303, 6.037], [6.218, 4.78, 9.678], [1.936, 0.977, 12.52], [1.483, 3.366, 7.729], [5.373, 7.952, 11.632], [5.396, 10.232, 10.47], [6.576, 3.252, 13.565], [4.311, 3.835, 11.084], [8.346, 4.826, 5.258], [8.992, 9.242, 18.392], [3.398, 5.423, 20.931], [10.397, 0.172, 20.928], [5.201, 6.512, 19.109], [6.897, 7.95, 20.741], [6.584, 10.242, 17.693], [3.474, 8.083, 17.61], [3.287, 6.293, 18.343], [5.352, 3.88, 18.669], [10.357, 2.475, 17.249], [5.857, 4.898, 16.262], [10.398, 3.949, 22.317], [0.794, 0.002, 16.031], [8.646, 2.655, 22.688], [0.052, 5.08, 17.334], [1.647, 1.285, 21.211], [4.522, 5.142, 13.909], [5.146, 7.907, 22.696], [3.398, 3.947, 22.314], [6.797, 7.307, 17.169], [5.149, 1.284, 21.211], [0.616, 7.49, 16.609], [2.306, 4.262, 18.716], [8.662, 1.365, 19.085], [3.396, 2.696, 20.728], [9.916, 0.226, 14.44], [5.092, 1.395, 19.117], [1.651, 5.095, 22.748], [3.397, 0.169, 20.925], [8.647, 6.541, 21.228], [1.647, 2.655, 22.682], [1.156, 3.532, 12.126], [3.268, 4.668, 12.478], [8.648, 10.352, 22.745], [10.398, 5.425, 20.935], [6.916, 0.437, 15.868], [10.396, 9.204, 22.323], [10.214, 0.48, 17.828], [1.014, 9.432, 18.363], [5.147, 2.654, 22.683], [10.39, 2.7, 20.73], [10.327, 7.714, 18.624], [5.148, 5.094, 22.746], [7.135, 8.558, 18.618], [10.388, 7.952, 20.742], [8.645, 7.908, 22.703], [1.582, 1.726, 18.991], [6.896, 2.698, 20.728], [8.275, 5.813, 15.064], [8.647, 1.288, 21.214], [6.888, 2.276, 18.572], [5.15, 6.536, 21.224], [6.899, 3.947, 22.316], [4.517, 10.065, 12.914], [5.963, 9.301, 14.97], [1.526, 6.718, 19.162], [2.037, 8.993, 16.616], [3.398, 9.203, 22.32], [6.899, 5.423, 20.933], [1.649, 10.35, 22.742], [0.453, 3.53, 18.763], [5.146, 10.35, 22.743], [1.645, 7.908, 22.695], [8.649, 5.096, 22.749], [6.617, 5.387, 18.073], [3.606, 2.686, 18.53], [6.898, 9.202, 22.322], [2.571, 5.778, 16.491], [1.648, 6.538, 21.225], [6.898, 0.17, 20.928], [3.395, 7.948, 20.74], [8.047, 3.987, 18.171], [6.716, 2.345, 16.514], [6.143, 6.778, 14.857], [3.292, 9.535, 15.167], [4.97, 3.335, 15.118], [9.302, 8.795, 14.638], [3.757, 2.83, 16.587], [9.485, 7.039, 13.875], [0.38, 2.14, 14.311], [9.723, 0.143, 12.407], [8.964, 3.724, 15.739], [5.096, 1.13, 14.912]]}, "structure_after_r2SCAN": {"cell_angstrom": [10.5, 10.5, 28.0], "elements": "O Si Si Si O O O Si O O O Si Si O Si O Si Si Si O Si O O Si O O O Si Si O O O O O Si O O Si O O Si O O O O Si O O Si O O O O Si O Si O O O Si Si O O Si O O O O O O O O O O O O O O O Hf O O O Hf O O O Hf O O Hf O Hf O O O O Hf O O O Hf O O Hf O O Hf Hf Hf O O O Hf O Hf O O O O O Hf Hf Hf Hf O O O Hf Hf O O Hf O O O Hf Hf Hf O Hf O O O O La O Zr O O Zr O O La O", "tags": "00111100000110111001000110100110001110100111110011010100111110001101111012212111111212121221211121122221122121122121221212122111122212221121222111111111111", "positions_angstrom": [[3.377, 3.662, 5.929], [4.443, 4.417, 6.912], [6.852, 6.191, 9.096], [4.704, 10.307, 14.369], [7.7, 7.231, 12.848], [9.075, 3.523, 12.318], [4.053, 10.207, 8.377], [3.452, 9.07, 7.374], [10.32, 10.194, 5.742], [0.429, 7.787, 7.025], [9.6, 4.135, 7.24], [4.576, 9.406, 11.431], [4.659, 0.787, 9.448], [0.727, 4.237, 5.285], [1.126, 6.062, 16.092], [8.979, 0.686, 16.155], [0.916, 6.969, 11.34], [1.226, 7.245, 8.374], [0.24, 4.218, 8.359], [3.038, 3.181, 13.696], [5.361, 7.169, 6.857], [0.87, 9.965, 8.197], [9.397, 2.346, 5.251], [7.112, 7.915, 11.513], [0.934, 0.948, 10.105], [4.699, 8.564, 6.47], [7.608, 1.524, 11.498], [9.644, 3.925, 5.653], [10.428, 0.563, 8.872], [0.468, 7.934, 12.526], [9.066, 0.206, 9.662], [4.219, 6.012, 6.79], [7.773, 5.666, 7.884], [6.551, 6.678, 5.865], [2.246, 0.539, 10.961], [3.399, 1.42, 10.243], [10.226, 3.732, 9.824], [0.819, 9.331, 6.697], [8.252, 1.574, 14.052], [2.749, 7.837, 8.212], [1.814, 3.294, 6.131], [7.58, 6.973, 10.284], [2.96, 9.522, 11.03], [8.637, 6.968, 18.913], [0.563, 5.745, 14.616], [10.281, 4.123, 11.411], [6.019, 4.172, 6.52], [0.948, 5.666, 8.47], [8.589, 0.218, 11.23], [5.586, 2.114, 9.236], [9.992, 1.498, 7.619], [7.722, 9.374, 11.405], [1.41, 1.772, 5.721], [5.103, 3.642, 9.656], [2.364, 9.515, 6.246], [7.235, 5.285, 6.375], [2.367, 6.279, 11.568], [10.278, 5.735, 11.538], [0.744, 7.681, 9.88], [1.656, 2.468, 13.209], [7.803, 2.52, 12.764], [4.112, 3.984, 8.437], [5.928, 7.349, 8.385], [10.37, 1.303, 6.037], [6.23, 4.814, 9.682], [1.993, 1.052, 12.485], [1.483, 3.366, 7.729], [5.438, 8.007, 11.632], [5.46, 10.24, 10.369], [6.644, 3.397, 13.432], [4.362, 3.824, 11.07], [8.346, 4.826, 5.258], [9.099, 9.432, 18.222], [3.517, 5.667, 20.76], [10.516, 0.416, 20.757], [5.348, 6.761, 18.944], [7.016, 8.195, 20.57], [6.701, 10.447, 17.552], [3.592, 8.278, 17.456], [3.418, 6.496, 18.208], [5.465, 4.109, 18.51], [10.491, 2.682, 17.107], [5.964, 5.075, 16.123], [10.517, 4.193, 22.146], [0.886, 0.171, 15.89], [8.765, 2.9, 22.517], [0.186, 5.304, 17.208], [1.766, 1.53, 21.04], [4.604, 5.281, 13.795], [5.266, 8.152, 22.526], [3.517, 4.192, 22.143], [6.899, 7.509, 16.989], [5.268, 1.529, 21.04], [0.738, 7.68, 16.409], [2.434, 4.486, 18.554], [8.776, 1.586, 18.921], [3.515, 2.941, 20.556], [9.996, 0.378, 14.343], [5.206, 1.613, 18.951], [1.77, 5.34, 22.577], [3.516, 0.414, 20.754], [8.767, 6.785, 21.057], [1.766, 2.899, 22.511], [1.242, 3.614, 12.034], [3.341, 4.766, 12.404], [8.767, 10.596, 22.574], [10.517, 5.669, 20.764], [7.016, 0.606, 15.717], [10.516, 9.449, 22.152], [10.321, 0.682, 17.691], [1.123, 9.624, 18.21], [5.267, 2.898, 22.512], [10.509, 2.945, 20.559], [10.436, 7.91, 18.445], [5.267, 5.339, 22.576], [7.234, 8.749, 18.446], [10.508, 8.196, 20.571], [8.764, 8.153, 22.532], [1.713, 1.949, 18.839], [7.015, 2.943, 20.557], [8.404, 5.982, 15.033], [8.766, 1.533, 21.042], [6.996, 2.486, 18.401], [5.269, 6.781, 21.054], [7.018, 4.192, 22.145], [4.638, 10.235, 12.785], [6.033, 9.462, 14.857], [1.65, 6.949, 18.993], [2.153, 9.187, 16.484], [3.517, 9.448, 22.149], [7.019, 5.668, 20.762], [1.768, 10.595, 22.571], [0.576, 3.755, 18.603], [5.266, 10.595, 22.572], [1.764, 8.153, 22.524], [8.768, 5.341, 22.578], [6.753, 5.594, 17.914], [3.716, 2.896, 18.38], [7.017, 9.447, 22.152], [2.711, 5.979, 16.347], [1.767, 6.782, 21.054], [7.018, 0.415, 20.757], [3.514, 8.193, 20.569], [8.17, 4.182, 17.995], [6.816, 2.527, 16.347], [6.211, 6.939, 14.729], [3.364, 9.739, 15.007], [5.095, 3.494, 14.997], [9.34, 8.968, 14.564], [3.871, 2.984, 16.446], [9.588, 7.197, 13.853], [0.438, 2.301, 14.216], [9.77, 0.256, 12.314], [9.088, 3.858, 15.591], [5.201, 1.3, 14.776]]}, "run_times": ["melt and quench of 2 cells with the learned potential PET-MAD, 64 runs (155 atoms): 3,767 to 5,596 s each on 4 vCPUs (AMD EPYC, Intel Xeon).", "r²SCAN relaxation, 128 runs (155 atoms): 109 to 782 s each on 16 vCPUs (AMD EPYC, Intel Xeon).", "HSE06 single point, 3 runs (155 atoms): 532 to 714 s each on 16 vCPUs (AMD EPYC, Intel Xeon)."]}